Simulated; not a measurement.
{"formula": "Co5Zn2GeB2", "space_group": "P4/mbm", "property": "plasma frequency and Fermi velocity", "method": {"name": "r²SCAN", "program": "The DFT code and BoltzTraP2 26.3.1", "known_error": "In our tests on 28 metals, its plasma frequencies missed the measured ones by 13% in the median and were mostly too high, most of all in the magnets Fe and FeSn, at 1.7 and 2.6 times the measured."}, "notes": ["BoltzTraP2 interpolated the bands from 450 irreducible k-points. The sums over the Fermi surface are at 300 K, without spin–orbit coupling. The plasma frequency is Drude's, unscreened. All electrons are taken to have one mean free path λ, which isn't calculated. Correlations that make electrons heavier are left out.", "These are the figures of the magnetic order that is given, and can change much with that order.", "The remaining notes are on the crystal's structure and ground state.", "r²SCAN puts the magnetic metals Cr, Fe and Co too low in energy beside many of their compounds, so one that has been made can seem unstable, most of all where that element is among its competing phases."], "caution": "The crystal's structure or ground state is in some doubt; see the notes after the results.", "structure": {"cell": {"a": 8.637, "c": 2.71}, "sites": [["Co", "2c", 0, 0.5, 0.5], ["Co", "8j", 0.0718, 0.2156, 0.5], ["Zn", "4g", 0.1752, 0.6752, 0], ["Ge", "2a", 0, 0, 0], ["B", "4g", 0.3763, 0.8763, 0]], "relaxed_in": "r²SCAN", "starting_structure": "a calculated one from the Alexandria database"}, "values": {"plasma_frequency_eV": 2.42, "rms_fermi_velocity_1e5_m_per_s": 3.35, "resistivity_times_mean_free_path_1e-16_ohm_m2": 31.4, "lowest_plasma_frequency_eV": 2.11, "highest_plasma_frequency_eV": 2.94, "resistivity_times_mean_free_path_along_best_axis_1e-16_ohm_m2": 22.9, "resistivity_times_mean_free_path_along_worst_axis_1e-16_ohm_m2": 38.6}, "ground_state": {"method": "r²SCAN", "program": "dft", "energy_above_hull_meV_per_atom": 53, "magnetic_order": "antiferromagnetic", "kind_of_order_is_decided_in_this_method": false}, "notes_on_the_results": {"notes": ["The plasma frequency is 2.11 eV in the ab plane and 2.94 along c, with a root mean square of 2.42. On their own k-mesh, these sums have 0.20 states per eV and atom at the Fermi level.", "The resistivity times λ is 38.6 × 10⁻¹⁶ Ω m² in the ab plane and 22.9 along c, with a harmonic mean of 31.4.", "The remaining notes are on the crystal's structure and ground state.", "The magnetic order is undecided, since the lowest states are too close to rank with confidence. DFT often gives a metal weak moments that the real one lacks, so this one's may not be real."]}, "run_times": {"this_property": ["r²SCAN single point with band energies, 6 runs (20 atoms, 450 k-points, spin-polarised): from 38 s (bands at 191 k-points) to 2.2 min (bands at 320 k-points) on 16 vCPUs, summing to 9.4 min.", "BoltzTraP2, band interpolation and Boltzmann transport, 3 runs (20 atoms): from 5 s (22 bands, 78 irreducible k-points) to 12 s (26 bands, 450 irreducible k-points) on 4 vCPUs (Intel Xeon), summing to 23 s.", "Together these used 2.5 vCPU-hours."]}}